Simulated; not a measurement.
{"formula": "Nb2Ru5CuB2", "space_group": "P4/mbm", "property": "optical response and colour of a metal", "method": {"name": "r²SCAN", "program": "dft", "known_error": "In our tests on 21 metals, its reflectance near 633 nm missed the measured one by 4 percentage points in the median, but by 19 to 28 in copper, TiN and AuAl₂, and in an earlier test by 38 in VN."}, "notes": ["The spectrum is that of independent particles, without local fields or spin–orbit coupling. The free electrons' damping isn't calculated, but taken as 0.1 eV. The transitions between bands are smeared by 0.1 eV, and their lifetimes, which would smooth peaks and dips, are left out.", "A reflectance is a flat surface's at normal incidence, and the colour is that of its mirror reflection in daylight. They and ε are means over polarisations. The film is free-standing and has that mean ε, and the sunlight is AM1.5G. The sphere is far smaller than the wavelength, and a value for a range is a mean over photon energy.", "The lowest plasmon is taken as the first energy at which ε₁ rises through zero with an ε₂ under 2, or under 5 if that zero is sharp. The strongest peak of energy loss can lie far higher. Over 8 eV ε₁ often grazes zero, so the plasmon can be many eV wide, and another zero could have counted. Its energy hasn't been tested against measurement."], "structure": {"cell": {"a": 9.176, "c": 2.999}, "sites": [["Nb", "4g", 0.1765, 0.6765, 0], ["Ru", "2c", 0, 0.5, 0.5], ["Ru", "8j", 0.0736, 0.2134, 0.5], ["Cu", "2a", 0, 0, 0], ["B", "4g", 0.3742, 0.8742, 0]], "relaxed_in": "r²SCAN", "starting_structure": "a calculated one from the Alexandria database"}, "values": {"unscreened_plasma_energy_of_free_electrons_eV": 3.43, "least_unscreened_plasma_energy_over_polarisations_eV": 2.67, "polarisation_of_plasmon_and_onset": "along c", "lowest_plasmon_eV": 23.89, "interband_onset_eV": null, "reflectance_percent": {"450 nm": 57, "550 nm": 58, "633 nm": 58, "650 nm": 58}, "permittivity_at_633_nm": {"ε1": 11, "ε2": 32}, "interband_ε2": {"0.5 eV": 44, "0.75 eV": 38, "1 eV": 32, "1.25 eV": 28, "1.5 eV": 36, "2 eV": 32, "3 eV": 25, "5 eV": 12}, "colour_CIELAB": {"L*": 81, "a*": -1, "b*": 1, "C*": 1}, "sunlight_absorbed_by_an_opaque_piece_percent": 42, "daylight_through_a_10_nm_film_percent": 13, "width_of_hyperbolic_range_eV": 0.0, "absorption_of_a_small_sphere_in_water_um2_per_um3": {"400 to 700 nm": 8.5, "700 to 1350 nm": 3.3}, "mean_interband_ε2_from_800_to_2500_nm": 34}, "ground_state": {"method": "r²SCAN", "program": "dft", "energy_above_hull_meV_per_atom": 26, "magnetic_order": "none"}, "notes_on_the_results": {"notes": ["The free electrons' plasma energy is 3.43 eV (2.7 across c and 4.6 along c). The plasmon is given for light polarised along c, where the crystal conducts best. That polarisation's ε₁ first rises through zero at 0.96 eV, but with an ε₂ of 21 that is too damped to count as a plasmon. The lowest zero that is sharp, or has little loss, is the plasmon at 23.89 eV.", "Up to 8 eV, the mean ε₂ of the transitions between bands has a local peak of 37 at 1.6 eV. For light polarised along c, the ε₂ of the transitions between bands is already over 1 at 0.3 eV, the lowest energy that is looked at, so no onset is given. A clear window, in which it stays under 1 just above the plasmon, is looked for only where the plasmon lies under 5 eV.", "The absorption of a small sphere of it in water has no strong, clear peak between 0.5 and 5 eV, but rises to 45 μm² per μm³ by 5 eV. The sphere's plasmon needs ε₁ near −3.5 and a small ε₂.", "From 0.46 eV to 0.95 eV, ε₁ is negative for one polarisation and positive for another, and that is the widest of several such stretches. But to count as hyperbolic it has to be larger in size than ε₂ in both, and no such range is 0.05 eV wide. Within that stretch it comes nearest at 0.68 eV, where ε is 28 + 39i across c and −35 + 38i along c."]}, "run_times": {"this_property": ["r²SCAN single point with independent-particle optics (20 atoms, 256 k-points, 286 bands, k·p interpolation between the k-points): 6.4 min on 4 vCPUs (Intel Xeon)."]}}